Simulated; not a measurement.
{"formula": "Ag2SbSe2S", "space_group": "Cmc2_1", "property": "Bader charges", "method": {"name": "r²SCAN+rVV10, with Bader's analysis of the density", "program": "our DFT code", "known_error": "In our tests on over 100 crystals, our DFT code's and VASP's mean charges of an element differed by 0.01 e in the median, and by about 0.3 e at most, in perchlorates, where our DFT code's match a calculation with all the electrons."}, "notes": ["A Bader charge is not an oxidation state: in a salt it's usually smaller, and in an alloy it also counts how the atoms share the space.", "Our own script averages the atoms' charges, and gives any maximum of the density on a bond between two like atoms of a non-metal or metalloid to those atoms.", "Electrons between the atoms, as in an electride, count as an atom's unless the density has a maximum there.", "The values leave out spin–orbit coupling."], "caution": "The crystal's structure or ground state is in some doubt; see the notes after the results.", "values": {"mean_charges_e": {"Ag": 0.38, "Sb": 1.07, "Se": -0.54, "S": -0.74}, "mean_basin_volumes_Å3": {"Ag": 21.3, "Sb": 24.6, "Se": 27.2, "S": 25.7}}, "structure": {"cell": {"a": 11.783, "b": 6.678, "c": 7.481}, "sites": [["Ag", "8b", 0.1742, 0.2731, 0], ["Sb", "4a", 0, 0.2267, 0.4987], ["Se", "8b", 0.1648, 0.0836, 0.2995], ["S", "4a", 0, 0.4379, 0.8813]], "relaxed_in": "r²SCAN+rVV10", "starting_structure": "a calculated one from the Alexandria database"}, "ground_state": {"method": "r²SCAN+rVV10", "program": "our DFT code", "energy_above_hull_meV_per_atom": 101, "magnetic_order": "none"}, "notes_on_the_results": {"notes": ["The remaining notes are on the crystal's structure and ground state.", "The crystal's relaxation moved far from the starting structure."]}, "run_times": {"this_property": ["Our DFT code, r²SCAN+rVV10 single point with Bader charges (12 atoms, 300 k-points): 28 s on 16 vCPUs (AMD EPYC)."]}}